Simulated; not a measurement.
{"formula": "Ca2Zn4In3Ga", "space_group": "P-4m2", "property": "relaxed structure and formation energy", "method": {"name": "r²SCAN", "program": "dft", "known_error": "On alloys and other crystals with few anions or none in our tests, it missed measured formation enthalpies by 0.05 eV per atom and volumes by 1.5% on average. Its competing phases and elements may have used any of our builds. Put on one zero, their energies agreed within 0.13 meV per atom in nine of ten, but about one magnetic run in fifty ended in another state."}, "notes": ["A learned potential took the relaxation's first steps, and DFT finished it. No distortion of lower symmetry was looked for, except any that an order of spins or orbitals brings, so the crystal may be unstable against one.", "The hull is built from a list of measured and predicted phases of these elements, in the same method. Most of those were relaxed by a learned potential and then loosely by DFT, which in a few left the potential's cell as it was.", "The states at the Fermi level are averaged over about 0.1 eV.", "A label such as Zn1 counts that element's sites, in the structure's order.", "Our list of phases has no other structure of this formula, so none was compared."], "values": {"formation_energy_eV_per_atom": -0.313, "energy_above_hull_meV_per_atom": 83, "cohesive_energy_eV_per_atom": 2.32, "band_gap_eV": 0.0, "states_at_fermi_level_per_eV_per_atom": 0.36, "unenhanced_sommerfeld_coefficient_mJ_per_K2_per_mol_of_atoms": 0.85, "density_g_per_cm3": 5.8, "volume_Å3_per_atom": 21.63, "magnetic_order": "none", "dimensions_of_bonding": 3, "is_polar": false, "nearest_neighbours_Å": {"Zn–In": 2.61, "Zn–Ga": 2.68, "Ca–Zn": 3.28}, "neighbours": {"Ca": "8 Zn (4 at 3.28 and 4 at 3.70 Å), 6 In (4 at 3.34 and 2 at 3.56 Å) and 2 Ga at 3.56 Å", "Zn1 and Zn2": "4 In at 2.70 Å, 4 Zn at 3.04 Å and 4 Ca at 3.70 Å [distorted cuboctahedron]", "Zn3": "3 In (1 at 2.61 and 2 at 2.68 Å), 2 Ga at 2.68 Å and 4 Ca at 3.28 Å", "In1": "4 Zn at 2.68 Å, 4 Ga at 3.04 Å and 4 Ca at 3.56 Å [distorted cuboctahedron]", "In2": "5 Zn (1 at 2.61 and 4 at 2.70 Å) and 4 Ca at 3.34 Å", "Ga": "4 Zn at 2.68 Å, 4 In at 3.04 Å and 4 Ca at 3.56 Å [distorted cuboctahedron]"}, "lowest_mixture_of_other_formulas": [{"formula": "CaIn2", "space_group": "P6_3/mmc", "share_of_atoms": 0.414, "formation_energy_eV_per_atom": -0.594, "structure_is_from": "the Materials Project"}, {"formula": "Ca4Zn51", "space_group": "R-3", "share_of_atoms": 0.395, "formation_energy_eV_per_atom": -0.196, "structure_is_from": "the Materials Project"}, {"formula": "CaZnGa3", "space_group": "I-4m2", "share_of_atoms": 0.167, "formation_energy_eV_per_atom": -0.438, "structure_is_from": "Alexandria"}, {"formula": "In", "share_of_atoms": 0.024}], "energy_above_that_mixture_meV_per_atom": 83}, "structure": {"cell": {"a": 4.301, "c": 11.692}, "sites": [["Ca", "2g", 0, 0.5, 0.2575], ["Zn", "1a", 0, 0, 0], ["Zn", "1b", 0.5, 0.5, 0], ["Zn", "2g", 0, 0.5, 0.6372], ["In", "1c", 0.5, 0.5, 0.5], ["In", "2g", 0, 0.5, 0.8602], ["Ga", "1d", 0, 0, 0.5]], "relaxed_in": "r²SCAN", "before_relaxation": {"source": "a calculated one from the Alexandria database", "space_group": "P-4m2", "cell": {"a": 4.24, "c": 12.364}, "sites": [["Ca", "2g", 0, 0.5, 0.2671], ["Zn", "1a", 0, 0, 0], ["Zn", "1b", 0.5, 0.5, 0], ["Zn", "2g", 0, 0.5, 0.6391], ["In", "1c", 0.5, 0.5, 0.5], ["In", "2g", 0, 0.5, 0.8555], ["Ga", "1d", 0, 0, 0.5]]}}, "notes_on_the_results": {"notes": ["The formation energy is relative to fcc Ca, hcp Zn, tetragonal In and α-Ga.", "No lower state came from starting with parallel spins."]}, "run_times": {"relaxation_and_ground_state": ["The learned potential PET-MAD, first guess at the structure, which DFT may not use (10 atoms): 10 s on 4 vCPUs (AMD EPYC).", "r²SCAN single point, 5 runs (10 atoms): from 10 s (144 k-points, light settings) to 18 s (384 k-points) on 4 vCPUs (AMD EPYC), summing to 71 s.", "r²SCAN relaxation, 2 runs (10 atoms): 18 s (196 k-points, 9 steps) and 24 s (384 k-points, 8 steps) on 16 vCPUs (AMD EPYC).", "r²SCAN single point with band energies (10 atoms, 196 k-points, bands at 121 k-points): 12 s on 16 vCPUs (AMD EPYC).", "Together these used 20 vCPU-minutes."]}}